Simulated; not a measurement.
{"formula": "CuAlSe2", "space_group": "I-42d", "property": "dielectric response", "method": {"name": "r²SCAN perturbation theory, at 0 K", "program": "dft", "known_error": "In our tests against measurements, in r²SCAN, electronic permittivities over 5, in transition metals' compounds, were typically 16% too high (12 crystals), and static ones under 20 in those compounds were 13% off (10, mostly measured at room temperature)."}, "notes": ["Our six compounds of Cu had electronic permittivities 15 to 38% too high.", "The indices and the reflectance, at normal incidence, hold well below the gap and above the vibrations, and the polarisability is by Clausius and Mossotti's relation. A single permittivity is a mean over directions, and the single index and the reflectance follow from the mean electronic permittivity. The principal indices are listed lowest first, and the birefringence is their spread.", "Tensors have x along a and y in the plane of a and b, and a Born tensor is that of the atom at its site's listed position, with a row for each direction of the field.", "The listed frequencies are harmonic, at Γ and transverse, with each degenerate set given once. Stability away from Γ wasn't calculated.", "The static permittivity is for a cell that keeps its shape, so it leaves out any part from a piezoelectric strain.", "The remaining notes are on the crystal's structure and ground state.", "r²SCAN puts Cu's and Ag's filled d levels too high, so such a compound's gap is typically 0.6 to 1.1 eV too narrow, and can close."], "structure": {"cell": {"a": 5.595, "c": 11.046}, "sites": [["Cu", "4a", 0, 0, 0], ["Al", "4b", 0, 0, 0.5], ["Se", "8d", 0.2526, 0.25, 0.125]], "relaxed_in": "r²SCAN", "starting_structure": "a measured one from the Crystallography Open Database"}, "values": {"static_permittivity": 8.86, "electronic_permittivity": 6.96, "ionic_permittivity": 1.9, "refractive_index": 2.64, "principal_refractive_indices": [2.63, 2.642, 2.642], "birefringence": 0.013, "reflectance_below_the_gap": 0.203, "electronic_polarisability_Å3_per_formula_unit": 13.7, "static_permittivity_tensor": [[8.77, 0, 0], [0, 8.77, 0], [0, 0, 9.05]], "electronic_permittivity_tensor": [[6.98, 0, 0], [0, 6.98, 0], [0, 0, 6.92]], "born_charges_e": [{"site": "Cu", "mean": 0.82, "tensor": [[0.84, -0.08, 0], [0.08, 0.84, 0], [0, 0, 0.79]]}, {"site": "Al", "mean": 2.55, "tensor": [[2.5, -0.08, 0], [0.08, 2.5, 0], [0, 0, 2.64]]}, {"site": "Se", "mean": -1.69, "tensor": [[-1.55, 0, 0], [0, -1.79, 0.62], [0, 0.59, -1.72]]}], "infrared_active_frequencies_cm-1": [65, 91, 112, 162, 188, 190, 335, 338, 359], "permittivity_that_each_adds": [0.0, 0.01, 0.06, 0.11, 0.11, 0.16, 0.54, 0.31, 0.61], "other_optical_frequencies_cm-1": [94, 178, 186, 186, 212, 367], "highest_polar_longitudinal_frequency_cm-1": 388}, "measured": ["Measured: electronic permittivity 6.3 (298 K, from refractive index squared).", "Measured: electronic permittivity 6.3 (chalcopyrite, from refractive index squared).", "Measured: refractive index 2.6 (chalcopyrite).", "Measured: static permittivity 8.28 (in the basal plane, polarised infrared reflectivity)."], "ground_state": {"method": "r²SCAN", "program": "dft", "energy_above_hull_meV_per_atom": 0, "magnetic_order": "none"}, "notes_on_the_results": {"notes": ["Of the 1.90 that the ions add to the mean permittivity, 0.61 comes from the vibration at 359 cm⁻¹ (kinetic energy 86% Al and 14% Se), 0.54 from that at 335 cm⁻¹ (71% Al and 29% Se) and 0.31 from that at 338 cm⁻¹ (76% Al and 24% Se). The lowest vibration that adds 0.1 or more is at 162 cm⁻¹ (49% Cu and 44% Se), and adds 0.11. The polar vibrations' mean frequency, weighted by what each adds and taken over inverse squares, is 277 cm⁻¹. That leaves out those under 162 cm⁻¹, which together add only 0.06.", "The lowest optical vibration's kinetic energy is 59% Cu and 38% Se, and the highest one's 89% Al and 10% Se."]}, "run_times": {"this_property": ["r²SCAN DFPT Γ-point phonons, permittivity and Born charges with their ground state (8 atoms, 5×5×5 k-mesh, 6×6×6 k-mesh for the field's response in a reduced basis): 4.8 min on 16 vCPUs (Intel Xeon)."]}}